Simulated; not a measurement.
{"material": "amorphous Bi₁₃Al₈Te₇₉ oxide", "nominal_atomic_percent": {"Al": 2.76, "Bi": 4.49, "O": 65.46, "Te": 27.29}, "how_its_cells_were_made": "The learned potential PET-MAD-S 1.6 cooled 6 melts of about 100 atoms (starting temperature 2800 to 3200 K) at 62 to 69 K/ps, with its pressure corrected to DFT's, to 45% of their starting temperature, and then to 300 K in a few ps. VASP, in r²SCAN+rVV10 without spin, then relaxed each glass's atoms and volume at 0 K. Springs kept the hot anions from pairing. So fast a quench leaves more disorder than a real glass has, and the composition may really crystallise or unmix.", "cell": "Number 3 of 6. One cell's values scatter about the glass's.", "atoms_in_the_cell": {"Al": 3, "Bi": 5, "O": 66, "Te": 27}, "structure": {"method": "A learned potential's quench, last relaxed in r²SCAN+rVV10 by our DFT code.", "cubic_cell_side_angstrom": 11.636, "positions_angstrom": {"Al": [[3.14, 7.05, 5.13], [10.65, 4.17, 0.32], [5.61, 3.5, 7.01]], "Bi": [[10.3, 7.13, 6.67], [4.87, 9.78, 2.98], [4.58, 7.92, 11.25], [10.92, 5.21, 3.43], [2.0, 10.16, 0.26]], "O": [[7.06, 7.14, 3.34], [10.38, 8.45, 8.54], [2.54, 6.25, 6.67], [7.33, 6.51, 0.68], [0.28, 8.55, 0.53], [9.19, 1.37, 9.02], [3.84, 11.48, 11.26], [8.67, 10.39, 9.21], [5.94, 11.48, 2.09], [4.22, 3.73, 5.87], [10.54, 11.31, 10.98], [4.65, 5.13, 10.35], [2.62, 1.43, 6.79], [3.49, 8.62, 6.11], [0.09, 3.26, 1.49], [10.04, 1.05, 6.06], [0.86, 0.51, 4.82], [11.38, 3.3, 5.02], [11.6, 4.22, 10.37], [6.19, 1.82, 6.48], [2.91, 2.84, 10.73], [5.49, 0.47, 9.09], [4.3, 2.99, 8.37], [8.75, 2.86, 4.08], [1.13, 10.69, 7.22], [11.44, 5.77, 0.78], [0.36, 5.93, 5.17], [6.04, 8.82, 5.42], [9.84, 7.09, 10.73], [1.93, 1.19, 1.93], [11.54, 8.75, 5.59], [0.2, 5.12, 7.64], [8.55, 9.15, 11.54], [8.37, 0.15, 1.1], [3.57, 11.54, 3.43], [1.06, 10.51, 9.77], [7.05, 4.15, 11.37], [3.12, 2.77, 3.6], [8.71, 8.43, 5.79], [4.52, 4.05, 1.22], [9.74, 10.43, 3.92], [6.79, 4.24, 5.64], [9.23, 5.44, 4.85], [11.11, 0.49, 1.73], [4.16, 7.35, 8.94], [5.59, 1.95, 3.58], [3.67, 9.15, 1.3], [4.85, 6.56, 4.78], [2.73, 5.33, 4.27], [9.85, 2.54, 11.52], [10.84, 7.38, 3.24], [5.17, 10.97, 6.56], [7.63, 11.18, 5.55], [8.49, 5.8, 7.56], [8.96, 4.1, 9.7], [6.27, 8.88, 1.38], [3.5, 10.13, 8.27], [9.24, 4.63, 1.44], [2.66, 8.69, 10.53], [1.67, 3.28, 8.39], [5.61, 9.47, 10.21], [0.19, 1.45, 9.36], [5.38, 5.35, 7.64], [7.24, 2.42, 1.5], [6.92, 3.5, 8.38], [2.11, 7.97, 3.98]], "Te": [[10.82, 1.58, 4.47], [1.82, 9.31, 8.55], [8.33, 2.41, 10.47], [0.39, 8.73, 3.78], [4.31, 4.26, 4.1], [7.2, 1.1, 2.87], [7.9, 8.02, 1.63], [9.36, 10.3, 5.72], [8.77, 8.54, 9.65], [9.87, 10.75, 1.06], [2.89, 1.84, 8.82], [4.72, 3.36, 11.17], [7.46, 5.2, 9.0], [11.39, 3.4, 8.7], [3.91, 1.47, 2.43], [10.56, 11.6, 9.07], [1.45, 4.72, 6.12], [3.77, 5.56, 8.6], [7.36, 4.51, 1.55], [2.26, 11.48, 5.89], [0.62, 1.66, 0.7], [5.63, 11.28, 10.79], [0.07, 7.04, 11.08], [4.92, 9.13, 7.19], [8.61, 3.82, 5.7], [6.69, 7.06, 5.17], [6.74, 0.26, 7.24]]}}, "density": {"method": "The volume that VASP's r²SCAN+rVV10 gave after the learned potential's quench.", "known_error": "It was 4% from the measured density (root mean square) in 45 oxide glasses and dense films.", "g_per_cm3": 5.93}, "thermal_conductivity": {"method": "Calculated by the harmonic theory of Allen and Feldman, in r²SCAN+rVV10 without spin, by our plane-wave PAW DFT code. That relaxed the cell's atoms again at its volume, to 0.003 eV/Å, and found its force constants by perturbation theory, at 500 eV and Γ. They were interpolated to 4×4×4 wavevectors, with the long-ranged forces of the Born charges. A mode's diffusivity sums its couplings to the others by the heat flux, and we gave that sum's delta function a Gaussian's standard deviation of 0.93 meV, which is four spacings of the lower half of the modes. The modes have Bose–Einstein statistics, and the structure is frozen at every temperature. Anharmonicity, the long free paths of sound waves, any electrons' heat and a film's interfaces are left out.", "known_error": "It usually reads low, and it failed its check on films. For about 55 bulk oxide glasses at room temperature, it gave a median 0.8 of the measured value, and 0.65 to 1.1 for eight in ten. About a quarter of those were measured as diffusivities, which we multiplied by our own heat capacities. For 19 oxide and nitride films the median was 0.8 too, but that range was 0.5 to 1.6, and it predicted the changes between one laboratory's films no better than assuming none. In–Zn and In–Ga–Zn oxides read 0.45 to 0.75, and no oxide of Hf or Zr could be checked. Other temperatures are nearly unchecked, and the cold values can be much lower still, as Si₃N₄'s was at 100 K.", "at_300_k_w_per_m_k": 0.508, "along_x_y_and_z_at_300_k_w_per_m_k": [0.532, 0.555, 0.438], "by_temperature_w_per_m_k": {"100 K": 0.299, "150 K": 0.38, "200 K": 0.437, "250 K": 0.478, "300 K": 0.508, "400 K": 0.547, "500 K": 0.569, "600 K": 0.582}}, "dielectric_response": {"method": "Perturbation theory in r²SCAN+rVV10 by our DFT code, on a shifted 2×2×2 mesh, with the ions' part from the harmonic modes at Γ. One soft mode can dominate that part in a cell.", "known_error": "These weren't themselves checked against measurements. In 356 oxide cells both constants were a median 2% above those of a method in VASP, whose static constant erred by about 25% against measured oxides. That one was 1.6 to 1.8 times too high for five of nine films with much La or Zr, and only 0.4 to 0.6 of the four highest measured constants, those of Nb₂O₅, SrTa₂O₆, LaLuO₃ and a bismuth borate.", "electronic_dielectric_constant": 4.55, "static_dielectric_constant": 27.6, "mean_born_charges_e": {"Al": 3.43, "Bi": 4.32, "O": -2.2, "Te": 4.19}}, "run_times": ["r²SCAN+rVV10 relaxation, perturbation theory with a field and Allen–Feldman sums in our DFT code (101 atoms): 679 s on 16 vCPUs (AMD EPYC)."]}